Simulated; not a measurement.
{"formula": "MnTa4S10", "space_group": "R3m", "property": "magnetic moments under pressure", "method": {"name": "r²SCAN+rVV10, from cells of slightly less and more volume with the shape and atoms relaxed, at 0 K", "program": "dft", "known_error": "In our tests of r²SCAN on three strongly magnetic metals, the net moment's fall with pressure was within 12% of the measured one in two of them, but three times too small in YFe₂, and in 29 crystals whose d ln m/d ln V was 1 or more, another meta-GGA found no magnetic order in half, and typically differed by a factor of two in the rest."}, "notes": ["Its molecules, chains or layers are only weakly bound to one another, so the modulus, and any slope per GPa, is rough.", "The values leave out spin–orbit coupling.", "The remaining notes are on the crystal's structure and ground state.", "Without a U, r²SCAN+rVV10 can turn an insulating sulfide or selenide with moments into a metal, as r²SCAN did GaV₄S₈ in our tests, though most such metals had no gap in HSE06 either.", "r²SCAN+rVV10 can give a metal moments that are too large, or that the real one lacks, and can choose the wrong order."], "caution": "Some of these results are doubtful; see the notes after them.", "structure": {"cell": {"a": 3.32, "c": 90.733}, "sites": [["Mn", "3a", 0, 0, 0], ["Ta", "3a", 0, 0, 0.2002], ["Ta", "3a", 0, 0, 0.3979], ["Ta", "3a", 0, 0, 0.6014], ["Ta", "3a", 0, 0, 0.799], ["S", "3a", 0, 0, 0.0475], ["S", "3a", 0, 0, 0.0818], ["S", "3a", 0, 0, 0.2509], ["S", "3a", 0, 0, 0.2853], ["S", "3a", 0, 0, 0.4485], ["S", "3a", 0, 0, 0.4829], ["S", "3a", 0, 0, 0.6516], ["S", "3a", 0, 0, 0.6818], ["S", "3a", 0, 0, 0.8497], ["S", "3a", 0, 0, 0.8841]], "relaxed_in": "r²SCAN+rVV10", "starting_structure": "a calculated one, made by putting other elements into a structure from the Materials Project or the Crystallography Open Database and relaxing it with the learned potential PET-OMat"}, "values": {"log_moment_slope_with_log_volume": 0.65, "hydrostatic_bulk_modulus_GPa": 37.3}, "ground_state": {"method": "r²SCAN+rVV10", "program": "dft", "energy_above_hull_meV_per_atom": 48, "magnetic_order": "ferrimagnetic", "kind_of_order_is_decided_in_this_method": false}, "notes_on_the_results": {"notes": ["With 2% less and more volume (steps of 0.02 in ln V), and the shape and atoms relaxed, in the same magnetic order, the pressure changes by +0.84 and −0.66 GPa, which is a bulk modulus of 37.3 GPa. Each 1% of volume changes a by 0.12% and c by 0.76%.", "The integral of the spin density's size, which is 0.41 μB per atom, changes by −1.37% when squeezed and by +1.25% when stretched, so d ln m/d ln V is 0.65. The net moment changes by −0.038 and +0.035 μB per formula unit.", "Its elastic constants didn't settle whether the structure is mechanically stable, and these results are for it with its symmetry kept.", "The remaining notes are on the crystal's structure and ground state.", "The magnetic order is undecided, since the states that were compared may fill their orbitals differently."]}, "run_times": {"this_property": ["r²SCAN+rVV10 relaxation in a fixed cell, 7 runs (30 atoms, 168 k-points, spin-polarised): from 5.2 min (2 steps) to 13 min (5 steps) on 16 vCPUs (Intel Xeon), summing to 72 min."]}}